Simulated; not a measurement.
{"formula": "WBe12", "space_group": "I4/mmm", "property": "plasma frequency and Fermi velocity", "method": {"name": "r²SCAN", "program": "The DFT code and BoltzTraP2 26.3.1", "known_error": "In our tests on 28 metals, its plasma frequencies missed the measured ones by 13% in the median and were mostly too high, most of all in the magnets Fe and FeSn, at 1.7 and 2.6 times the measured."}, "notes": ["BoltzTraP2 interpolated the bands from 453 irreducible k-points. The sums over the Fermi surface are at 300 K, without spin–orbit coupling. The plasma frequency is Drude's, unscreened. All electrons are taken to have one mean free path λ, which isn't calculated. Correlations that make electrons heavier are left out."], "structure": {"cell": {"a": 7.197, "c": 4.193}, "sites": [["W", "2a", 0, 0, 0], ["Be", "8f", 0.25, 0.25, 0.25], ["Be", "8i", 0.3508, 0, 0], ["Be", "8j", 0.2897, 0.5, 0]], "relaxed_in": "r²SCAN", "starting_structure": "a calculated one from the Materials Project"}, "values": {"plasma_frequency_eV": 4.04, "rms_fermi_velocity_1e5_m_per_s": 7.55, "resistivity_times_mean_free_path_1e-16_ohm_m2": 24.5, "lowest_plasma_frequency_eV": 3.53, "highest_plasma_frequency_eV": 4.91, "resistivity_times_mean_free_path_along_best_axis_1e-16_ohm_m2": 17.4, "resistivity_times_mean_free_path_along_worst_axis_1e-16_ohm_m2": 30.8}, "ground_state": {"method": "r²SCAN", "program": "dft", "energy_above_hull_meV_per_atom": 0, "magnetic_order": "none"}, "notes_on_the_results": {"notes": ["The plasma frequency is 3.53 eV in the ab plane and 4.91 along c, with a root mean square of 4.04. On their own k-mesh, these sums have 0.092 states per eV and atom at the Fermi level.", "The resistivity times λ is 30.8 × 10⁻¹⁶ Ω m² in the ab plane and 17.4 along c, with a harmonic mean of 24.5."]}, "run_times": {"this_property": ["r²SCAN single point with band energies (13 atoms, 384 k-points, bands at 84 k-points): 9 s on 4 vCPUs (AMD EPYC).", "r²SCAN single point with band energies, 4 runs (13 atoms, 384 k-points): from 5 s (bands at 195 k-points) to 12 s (bands at 453 k-points) on 16 vCPUs (AMD EPYC), summing to 32 s.", "BoltzTraP2, band interpolation and Boltzmann transport, 3 runs (13 atoms, 5 bands): from 9 s (84 irreducible k-points) to 11 s (453 irreducible k-points) on 4 vCPUs (AMD EPYC), summing to 30 s.", "Together these used 11 vCPU-minutes."]}}